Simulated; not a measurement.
{"film": "amorphous In–Zn oxide (In:Zn = 1:5)", "defect": "an oxygen vacancy", "method": "Plane-wave PAW DFT in VASP 6.6.1, with the potentials In_d, Ga_d_GW, Zn, O and H, at 450 eV, in a periodic amorphous cell of about 72 metal atoms, made self-consistent at the one k-point (¼, ¼, ¼). Each run begins with a rough one in PBEsol, which in a charged cell gives a BRMIX warning, as it starts from neutral atoms. Every run is a single point at a structure that r²SCAN relaxed in our DFT code, in a cell that a learned potential had quenched. A defect's structure is a minimum from a search about one site. It needn't be the lowest there, nor its charge the stable one. The cell has one defect for about 100 O, and a uniform background cancels any charge. Its O are matched to the perfect film's by the least movement, which also names any vacant site, and a distance from the defect is from the nearest of that site and its H. r²SCAN and LAK are meta-GGAs, and HSE06 is a screened hybrid. A quadrupole coupling, as NMR sees it, is C_Q = eQV_zz/h, where V_zz is the largest principal value in size of the electric field gradient at the nucleus, with the atoms at rest and no spin. η is that tensor's asymmetry, from 0 to 1, and near 1 the sign of C_Q means little. Q is 2.85783 for ²H, −25.58 for ¹⁷O, 772 for ¹¹⁵In, 107 for ⁷¹Ga and 122 for ⁶⁷Zn, in mb (Pyykkö, Mol. Phys. 116, 1328, 2018), the last good to 8%. The cores are frozen, so their polarisation is left out. The atoms described are any H, any hydroxyl's O, the nearest metal to any H on metal and, where electrons are trapped, the nearby metal or pair of metals whose spheres gain most s electrons in r²SCAN. Beside an H, those must also match the metals that hold the electrons in our DFT code. If that leaves no O or no metal, the most changed one is added, which is that within 4 Å whose 1s level the defect moves most, up or down. In, Ga and Zn count as bonded to O within 2.65, 2.35 and 2.5 Å, and to H within 2.45, 2.2 and 2.25, and H to O within 1.3.", "film's_making": "The film is modelled by 6 cubic, periodic and stoichiometric cells of 150 atoms, with no surface and no hydrogen of their own. A learned potential cooled each from a melt, at 30 K/ps from 1,900 to 700 K, at no pressure. Most compositions were cooled more slowly, but those like this one then tend to crystallise. 2 more of this film's cells were dropped for beginning to crystallise. r²SCAN relaxed the cells to zero pressure, though a cube keeps a shear stress of about 1 GPa, and aged them: it put a vacancy (neutral, and +2) or a proton at each O, or a hydride beside each metal atom, relaxed, undid that and relaxed again, and kept any form that was over 0.04 eV lower with no O–O or metal–metal bond. A wider search can still find lower ones. A sputtered or ALD film isn't made so, and its structure may differ.", "known_errors": "Against PySCF's r²SCAN with all electrons in 11 small molecules, the gradients at In, Ga and Zn were on average 10 to 12% too small with the usual potentials, and 2 to 4% with semicore ones, which free the next s and p shells. With either they were about 4% too small at O, and 3% too large at H. In four cells of amorphous InGaZnO₄, semicore potentials raised In's by 10%, Ga's by 9% and Zn's by 4%. No value here is corrected for that. In five defects' cells with the usual potentials, a cutoff of 600 eV or four k-points moved an element's in r²SCAN by under 1% on average. No larger cell was tried, and no second code has repeated a film.", "lab_check": "Against seven measured couplings of Zn, Ga and O in crystalline oxides and hydroxides, r²SCAN's median miss was 20%, which misses our bar of 15%, LAK's 20% and HSE06's 18%. r²SCAN's were 20 to 26% too small at three Ga, 43% at the one Zn, and up to 17% too large at three O. With semicore potentials, which we tried afterwards, its median miss was 18%. We found none at In or H, or in a film.", "series": "Quadrupole couplings: oxygen vacancies in amorphous In–Zn oxide (In:Zn = 1:5)", "cell": {"name": "cell 2, site 101", "atoms_with_no_defect": "In12 Zn60 O78", "side_Å": 12.24, "film's_density_g/cm³": 5.92}, "charge": "+2", "metals_about_the_vacant_site_in_the_perfect_film": "In3Zn2", "atoms_within_4_Å_of_the_defect_or_described_below,_by_their_numbers_in_this_cell,_xyz_in_Å": "the vacant site: 0.00 0.00 0.00; In 9: -0.23 -2.12 -1.31; In 11: -2.36 0.01 0.85; O 117: -1.42 1.89 0.91; Zn 51: 0.43 2.07 1.42; In 1: 0.65 -1.18 2.20; Zn 41: 0.92 1.92 -1.59; O 89: 0.25 -2.64 0.71; O 113: -2.15 -1.68 -0.46; O 119: 1.79 -1.66 -1.60; O 139: 1.73 2.41 -0.02; O 75: 0.98 0.78 2.77; O 133: -1.47 -0.85 2.58; O 73: -2.90 0.81 -1.20; O 87: 2.68 -1.29 1.57; O 121: 1.37 0.85 -3.05; Zn 35: 2.46 -2.51 0.07; Zn 24: -2.22 2.62 -0.96; O 86: -1.17 -1.42 -3.11; O 109: -0.64 2.92 -2.11; Zn 28: -2.93 -0.73 -2.39", "nuclei": [{"nucleus": "¹⁷O of atom 117", "is": "the most changed O within 4 Å", "neighbours_(and_how_many_O_each_metal_has)": "Zn at 1.93 Å (4 O), Zn at 2.00 Å (4 O), In at 2.10 Å (5 O), Zn at 2.16 Å (5 O)", "from_the_defect_Å": 2.53, "in_the_perfect_film": "Zn at 1.94 Å (4 O), Zn at 1.97 Å (5 O), Zn at 2.10 Å (5 O), In at 2.12 Å (6 O)", "moved_from_there_Å": 0.23, "in_the_perfect_film_in_r²SCAN": {"C_Q_MHz": 1.91, "η": 0.36}, "C_Q_MHz": {"r²SCAN": 2.91, "LAK": 2.75, "HSE06": 3.02}, "η": {"r²SCAN": 0.45, "LAK": 0.44, "HSE06": 0.53}}, {"nucleus": "⁶⁷Zn of atom 41", "is": "the most changed metal within 4 Å", "neighbours": "O at 1.84, 1.87 and 1.92 Å; nearest metal Zn at 2.89 Å", "from_the_defect_Å": 2.66, "in_the_perfect_film": "O at 1.93, 1.94, 2.03 and 2.04 Å; nearest metal Zn at 2.67 Å", "moved_from_there_Å": 0.63, "in_the_perfect_film_in_r²SCAN": {"C_Q_MHz": -15.6, "η": 0.41}, "C_Q_MHz": {"r²SCAN": 58.7, "LAK": 59.7, "HSE06": 59.4}, "η": {"r²SCAN": 0.31, "LAK": 0.3, "HSE06": 0.36}}], "other_atoms_within_4_Å": {"columns": "the atom (and its neighbours), its distance from the defect in Å, C_Q in MHz in the perfect film in r²SCAN, the same here in r²SCAN, LAK and HSE06, and η here in r²SCAN", "rows": ["In 9 (5 O, was 6 O) 2.51 91 181 179 192 0.17", "In 11 (5 O, was 6 O) 2.51 90 106 105 112 0.19", "Zn 51 (4 O, was 5 O) 2.55 9.4 15.4 15.7 15.5 0.25", "In 1 (5 O, was 6 O) 2.58 146 150 148 159 0.55", "O 89 (In2Zn2) 2.74 2.68 3.92 3.70 4.07 0.34", "O 113 (In3Zn) 2.77 2.78 4.60 4.39 4.78 0.10", "O 119 (In2Zn, was In3Zn) 2.91 3.30 -4.74 -4.39 -5.08 0.90", "O 139 (Zn4) 2.97 3.44 4.32 4.06 4.46 0.08", "O 75 (In2Zn) 3.04 -4.52 5.16 4.77 5.42 0.81", "O 133 (In2Zn2) 3.09 -2.36 2.47 2.31 2.64 0.80", "O 73 (InZn3) 3.25 -2.59 2.41 2.30 2.49 0.94", "O 87 (InZn3) 3.36 -1.38 1.40 1.29 1.44 0.95", "O 121 (InZn3) 3.46 1.63 -1.81 -1.75 -1.81 0.59", "Zn 35 (5 O) 3.52 17.7 -9.5 -9.7 -9.9 0.90", "Zn 24 (5 O) 3.57 -14.5 -16.5 -16.9 -17.2 0.95", "O 86 (In2Zn2) 3.62 3.20 2.87 2.71 3.01 0.93", "O 109 (InZn3) 3.66 -2.51 2.36 2.18 2.52 0.75", "Zn 28 (5 O) 3.85 22.2 28.1 28.8 28.5 0.71"]}, "run_times": ["r²SCAN ground state, with core levels and field gradients, in VASP, 2 runs (149 to 150 atoms): 361 to 463 s each on 16 vCPUs (Intel Xeon).", "LAK ground state, with core levels and field gradients, in VASP (149 atoms): 442 s on 16 vCPUs (AMD EPYC).", "HSE06 ground state, with core levels and field gradients, in VASP (149 atoms): 2,141 s on 16 vCPUs (Intel Xeon)."]}